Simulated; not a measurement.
{"formula": "Sc4GeTeSe2", "space_group": "P2/m", "property": "electric field gradients and quadrupole couplings", "method": {"name": "r²SCAN", "program": "dft", "known_error": "In our tests on 74 crystals, 83 quadrupole couplings of various elements lay typically 10% from the measured ones, and within 25% four times in five, though small ones can be far off."}, "notes": ["The gradients are for atoms at rest. Vzz is the tensor's principal value of largest size. A coupling is the size of eQVzz/h, for the isotope's tabulated quadrupole moment Q (Stone, IAEA, INDC(NDS)-0833, 2021). A site's number counts its element's sites in the structure's order.", "Spin–orbit coupling is left out, which can move the gradients at and beside Te. In our tests it moved some heavy elements' by next to nothing, and Bi's in Bi₂Se₃ by over half."], "caution": "Some of these results are doubtful; see the notes after them.", "structure": {"cell": {"a": 6.821, "b": 3.934, "c": 6.917, "beta": 109.28}, "sites": [["Sc", "2m", 0.2591, 0, 0.7789], ["Sc", "2n", 0.2431, 0.5, 0.229], ["Ge", "1a", 0, 0, 0], ["Te", "1f", 0, 0.5, 0.5], ["Se", "1e", 0.5, 0.5, 0], ["Se", "1g", 0.5, 0, 0.5]], "relaxed_in": "r²SCAN", "starting_structure": "a calculated one from the Alexandria database"}, "values": {"sites": {"Sc1": {"Vzz_1e21_V_per_m2": -0.89, "asymmetry": 0.2, "Vzz_axis": "along its bonds to Ge and Se", "isotope": "45Sc", "quadrupole_coupling_size_MHz": 4.71, "highest_NQR_line_MHz": 1.01}, "Sc2": {"Vzz_1e21_V_per_m2": 1.13, "asymmetry": 0.43, "Vzz_axis": "along its bonds to Se and Te", "isotope": "45Sc", "quadrupole_coupling_size_MHz": 6.0, "highest_NQR_line_MHz": 1.26}, "Ge": {"Vzz_1e21_V_per_m2": -0.63, "asymmetry": 0.59, "isotope": "73Ge", "quadrupole_coupling_size_MHz": 2.99, "highest_NQR_line_MHz": 0.484}, "Te": {"Vzz_1e21_V_per_m2": 2.88, "asymmetry": 0.37}, "Se1": {"Vzz_1e21_V_per_m2": -1.08, "asymmetry": 0.57}, "Se2": {"Vzz_1e21_V_per_m2": 2.78, "asymmetry": 0.46}}}, "ground_state": {"method": "r²SCAN", "program": "dft", "energy_above_hull_meV_per_atom": 37, "magnetic_order": "none"}, "notes_on_the_results": {"notes": ["At Ge, Te, Se1 and Se2, a coarser mesh of k-points may change the gradient by up to a quarter, or by 0.04 × 10²¹ V/m² where it is small."]}, "run_times": {"this_property": ["r²SCAN single point with electric field gradients, 2 runs (8 atoms): 16 s (1,008 k-points) and 34 s (2,304 k-points) on 16 vCPUs (AMD EPYC)."]}}